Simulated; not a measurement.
{"material": "anatase TiO₂ with 1 Er for Ti and 1 Ta for Ti in 16 formula units, in the lowest arrangement found, stress-free", "wanted": "its permittivity, soft modes and gap, as a capacitor's dielectric", "series": ["anatase TiO₂ with 1 M for Ti and 1 Ta for Ti in 16 formula units, in the lowest arrangement found, stress-free: M changes", "anatase TiO₂ with n times 1 Er for Ti and 1 Ta for Ti, in the lowest arrangement found, stress-free: the share changes", "anatase TiO₂ with 1 Er for Ti in 16 formula units, made neutral, in the lowest arrangement found, stress-free: what makes it neutral changes", "anatase TiO₂ with 1 Er for Ti and 1 M for Ti in 16 formula units, in the lowest arrangement found, stress-free: M changes"], "method": "Plane-wave PAW DFT in VASP 6.6.1 (a patched build, r10), at 0 K and without spin, in a neutral periodic cell, Ti₁₄ErTaO₃₂. It has a cutoff of 600 eV, mostly the GW potentials, a correction for Pulay stress, and 4 k-points, moved a quarter of a step off Γ. The 4f shell of Er is held in the core. The learned potential PET-MAD relaxed all 5 distinct arrangements of the added and missing atoms. It then searched for distortions from 184 shaken starts, and PBEsol relaxed its lowest 5 minima and went on from the lowest. The arrangements had two searches, of which the second and longer favoured symmetric ones, and replaced the first only if PBEsol put it 3 meV per formula unit lower. Each functional relaxed the atoms and the lattice itself, and went on downhill wherever a vibration at Γ was unstable, alone or with a strain, whose stiffness was taken from the learned potential. So only distortions with this cell's period were tried. Force constants are by central differences: along all 141 directions in PBEsol, and along the soft and polar ones (23 in r²SCAN+rVV10 and 30 in the LDA) in the others, with PBEsol's between the rest. Optical permittivities and Born charges are by perturbation theory, which VASP doesn't have for meta-GGAs. So each permittivity that is labelled r²SCAN+rVV10 has that functional's structure and forces, but PBEsol's optical part and Born charges on that structure. For fields of 1 MV/cm, the atoms are relaxed at fixed strain under the field's forces on their zero-field Born charges, with the symmetry that the field leaves. Gaps are on a finer mesh through Γ. A hybrid's is for the r²SCAN+rVV10 structure, as PBEsol's gap there plus the hybrid's change from it on a coarse mesh. The dielectric-dependent hybrid is PBE0 with its share of exact exchange set to 1 over PBEsol's mean optical permittivity there.", "definitions": "Permittivities are relative and at fixed strain, for one domain with classical ions at 0 K, and have no part from moving walls, hopping defects or carriers. a, b and c are the conventional axes of the ideal anatase structure, as this cell deforms them. Where it shears them, values along a, b and c are along the three perpendicular directions that lie nearest to them. A mean is a third of the trace. A numerical range is for every force constant being 0.1 eV/Å² stiffer or softer, and a permittivity is given as over a value where a direction that carries a dipole is too flat to resolve. The permittivity between two fields is the change in electric displacement over the change in field, each applied to the relaxed cell. An axis's soft mode is the lowest transverse vibration that gives at least a tenth of the ions' permittivity along it, or else the one that gives most. Where several give about a tenth, a slight change in the forces can change which that is. A negative frequency is an imaginary one. A polar distortion is one that allows a polarisation which the ions on their ideal sites wouldn't, and may be only a dopant's off-centring. Shifts are from the nearest ideal sites, less the anions' mean shift. Their polarisation has no part from the electrons, and includes that of the atoms that move around a dopant or vacancy, which isn't ferroelectricity. Space groups hold within 0.012 Å, and coordinations are Hoppe's effective ones. A cell's framework is the bonds of the cations on Ti's sites, up to 1.3 times each one's mean length. The cell counts as its phase while it keeps most of the ideal framework's bonds, gains few others, and keeps roughly its shape, so it may be tilted, distorted, or rebuilt around a dopant.", "known_errors": ["Against measurements, where the first method is judged by marks that were set beforehand. In these checks alone, a cell with any polar distortion counts as having a 1/ε of 0, since none of the measured crystals is ferroelectric.", "1/ε of rutile, anatase, SnO₂ and GeO₂ at room temperature, in r²SCAN+rVV10, PBEsol and the LDA: 7 values are off by a mean 27%, 31% and 21%, or with signs −23%, −31% and −19% (mark 20%). That misses.", "1/ε of rutile, titanates and BaZrO₃ under 50 K, in r²SCAN+rVV10, PBEsol and the LDA: 6 values are off by a mean 32%, 49% and 31%, or with signs −27%, −49% and −2.7% (mark 20%). That misses.", "1/ε between undoped oxides or their axes, in r²SCAN+rVV10, PBEsol and the LDA: 20 changes are off by 23%, 24% and 26% of their mean size (mark 50%); the sign is right in 20, 20 and 20 of 20 (mark 80%). That passes. Scored again afterwards, with each polar cell's own permittivity: 20 changes are off by 24%, 26% and 26% of their mean size; the sign is right in 20, 19 and 20 of 20.", "1/ε with doping or alloying, in rutile, perovskites and MgO, where Al in rutile has only a sign, in r²SCAN+rVV10, PBEsol and the LDA: 7 changes are off by 132%, 122% and 136% of their mean size (mark 50%); the sign is right in 8, 5 and 7 of 10 (mark 80%). That misses. Scored again afterwards, with each polar cell's own permittivity: 7 changes are off by 62%, 72% and 63% of their mean size; the sign is right in 8, 6 and 7 of 10.", "SrTiO₃'s permittivity between ±1 MV/cm at room temperature, from a fit that is probably extrapolated, and which of two directions in rutile a field lowers more, in r²SCAN+rVV10, PBEsol and the LDA: 1 value is off by 39%, 54% and 17%, or with signs 39%, 54% and 17% (mark 30%); the sign is right in 1, 1 and 1 of 1 (mark 100%). That misses.", "Undoped oxides' soft modes at room temperature, in r²SCAN+rVV10, PBEsol and the LDA: 11 values are off by a mean 17%, 27% and 15%, or with signs −14%, −27% and −9% (mark 15%). That misses.", "Undoped oxides' lattice constants at room temperature, in r²SCAN+rVV10, PBEsol and the LDA: 12 values are off by a mean 0.2%, 0.3% and 1.2%, or with signs −0.2%, −0.3% and −1.2% (mark 0.5%). That passes.", "Undoped oxides' optical permittivity, which for the first method is PBEsol's on its structure, in r²SCAN+rVV10, PBEsol and the LDA: 7 values are off by a mean 15%, 16% and 15%, or with signs 15%, 16% and 15% (mark 10%). That misses.", "Undoped oxides' gaps, mostly optical ones, in HSE06, the dielectric-dependent hybrid, r²SCAN+rVV10, PBEsol and the LDA: 18 values are off by a mean 8%, 6%, 29%, 42% and 40%, or with signs −2.6%, 3.0%, −29%, −42% and −40% (mark 10%); 11 changes are off by 38%, 20%, 38%, 48% and 43% of their mean size (mark 50%); the sign is right in 10, 11, 10, 9 and 10 of 11 (mark 80%). That passes.", "A ferroelectric cell's permittivity is that of one frozen domain. So a dopant or strain that makes it more polar can lower it here, and yet raise it at room temperature, by bringing the Curie point nearer. No such permittivity has a check against measurements.", "A finer k-mesh moved a soft mode's force constant by up to 0.1 eV/Å² in rutile, anatase and SrTiO₃, which is about 3% of a permittivity of 100, and 30% of one of 1,000. Equivalent axes can differ by as much. Four cases were repeated whole on finer meshes, which moved their gaps by under 1%.", "In the first 63 repeats in Quantum ESPRESSO, with other potentials, PBEsol's 1/ε differed by a median 3%. Soft crystals differed more: KTaO₃'s permittivity was about 330 here and 2,500 there, and BaO's 109 and 75.", "A doped cell is one arrangement, and not an average over them. So the arrangement, and the cell's shape, can decide the sign of a change, and of a trend with the share.", "The learned potential slightly favours polar forms. Of the first 135 cells that were searched again from another seed, two ended lower, by 1 and 4 meV per formula unit. "], "doubts": ["Some of these results are doubtful; see the notes after them."], "static_permittivity_along_a_b_c": {"r²SCAN+rVV10": [55.0, 62.9, 27.1], "PBEsol": [58.8, 71.5, 28.9], "LDA": [60.5, 57.5, 26.6]}, "mean_static_permittivity": {"r²SCAN+rVV10": 48.3, "PBEsol": 53.1, "LDA": 48.2}, "principal_static_permittivities": {"r²SCAN+rVV10": [26.5, 55.4, 63.1], "PBEsol": [28.3, 59.2, 71.7], "LDA": [26.0, 56.9, 61.6]}, "optical_permittivity_along_a_b_c": {"PBEsol on the r²SCAN+rVV10 structure": [6.46, 6.47, 5.91], "PBEsol": [6.44, 6.45, 5.91], "LDA": [6.54, 6.5, 5.94]}, "along b (the most polarisable axis in PBEsol)": {"static_permittivity's_numerical_range": {"r²SCAN+rVV10": [61.4, 64.6], "PBEsol": [69.3, 74.6], "LDA": [55.8, 61.0]}, "permittivity_between_fields_of_±1_MV_per_cm": {"r²SCAN+rVV10": 61.7, "PBEsol": 69.1, "LDA": 56.8}, "polarisation_gained_in_each_field_uC_per_cm2": {"r²SCAN+rVV10": [5.4, 5.35], "PBEsol": [6.07, 5.98], "LDA": [4.9, 4.99]}, "energy_stored_in_each_field_J_per_cm3": {"r²SCAN+rVV10": [2.67, 2.65], "PBEsol": [2.99, 2.94], "LDA": [2.43, 2.49]}}, "soft_mode_along_a_b_c_per_cm": {"r²SCAN+rVV10": [233, 233, 317], "PBEsol": [224, 222, 293], "LDA": [108, 235, 307]}, "its_share_of_the_ions'_permittivity": {"r²SCAN+rVV10": [0.31, 0.25, 0.24], "PBEsol": [0.3, 0.45, 0.14], "LDA": [0.11, 0.53, 0.15]}, "the_cell's_lowest_and_highest_optical_vibration_per_cm": {"PBEsol": [50, 882]}, "gap_eV": {"r²SCAN+rVV10": 2.52, "PBEsol": 2.13, "LDA": 2.09, "HSE06": 3.66, "dielectric-dependent hybrid": 3.56}, "dielectric-dependent_hybrid's_share_of_exact_exchange": 0.159, "space_group": {"r²SCAN+rVV10": "P1, with a polar distortion", "PBEsol": "P1, with a polar distortion", "LDA": "P1, with a polar distortion"}, "a_b_c_A": {"r²SCAN+rVV10": [3.804, 3.805, 9.707], "PBEsol": [3.799, 3.8, 9.73], "LDA": [3.769, 3.773, 9.643]}, "angles_deg": {"r²SCAN+rVV10": [90.1, 90.2, 90.0], "PBEsol": [90.1, 90.2, 90.0], "LDA": [90.1, 90.1, 90.0]}, "volume_per_formula_unit_A3": {"r²SCAN+rVV10": 35.12, "PBEsol": 35.12, "LDA": 34.28}, "mean_polar_shift_of_Ti_along_a_b_c_A": {"r²SCAN+rVV10": [-0.01, -0.002, -0.001], "PBEsol": [-0.011, -0.002, 0.0], "LDA": [-0.007, 0.0, -0.001]}, "polarisation_of_the_ions'_shifts_by_formal_charges_uC_per_cm2": {"r²SCAN+rVV10": 1.9, "PBEsol": 2.1, "LDA": 1.6}, "what_explains_them_in_r²SCAN+rVV10": {"by_element": {"Ti": {"mean_bond_A": 1.948, "shortest_bond_A": 1.827, "coordination": 5.8, "largest_shift_A": 0.14, "mean_PBEsol_born_charge_along_a_b_c_e": [6.35, 6.35, 5.58]}, "Ta": {"mean_bond_A": 1.964, "shortest_bond_A": 1.937, "coordination": 6.0, "largest_shift_A": 0.11, "mean_PBEsol_born_charge_along_a_b_c_e": [7.62, 8.2, 6.57]}, "Er": {"mean_bond_A": 2.144, "shortest_bond_A": 2.102, "coordination": 5.9, "largest_shift_A": 0.05, "mean_PBEsol_born_charge_along_a_b_c_e": [4.45, 4.22, 4.14]}, "O": {"largest_shift_A": 0.23, "mean_PBEsol_born_charge_along_a_b_c_e": [-3.15, -3.17, -2.78]}}, "framework's_bonds": {"ideal": 96, "lost": 0, "new": 0}, "valence_edge": {"over_the_mean_potential_at_the_oxygen_cores_eV": 122.33, "elements'_shares": {"O": 0.96}}, "conduction_edge": {"over_the_mean_potential_at_the_oxygen_cores_eV": 124.85, "elements'_shares": {"Ti": 0.93}}}, "changes": {"from": "anatase TiO₂, stress-free", "1000 over the mean static permittivity": {"r²SCAN+rVV10": -0.3, "PBEsol": -0.5, "LDA": -1.6, "methods_agree_on_the_sign": "too close to tell"}, "the permittivity between fields of ±1 MV/cm along the most polarisable axis": {"r²SCAN+rVV10": 4.4, "PBEsol": 6.5, "LDA": 3.7, "methods_agree_on_the_sign": "yes"}, "the gap, in eV": {"r²SCAN+rVV10": -0.03, "PBEsol": -0.01, "LDA": -0.02, "HSE06": -0.03, "dielectric-dependent hybrid": 0.06, "methods_agree_on_the_sign": "no"}}, "r²SCAN+rVV10_structure": {"cell_A": [[7.607, 0.0, -0.011], [0.0, 7.609, -0.004], [-0.014, -0.004, 9.707]], "fractional_positions": {"Ti": "0.0002 0.9989 0.0003; 0.2457 0.2471 0.5085; 0.0009 0.2513 0.2472; 0.2478 0.9968 0.7503; 0.9987 0.5009 0.9948; 0.2508 0.7494 0.4995; 0.0009 0.7499 0.2495; 0.2350 0.5023 0.7415; 0.5004 0.9980 0.9978; 0.7602 0.2468 0.5080; 0.7510 0.9968 0.7500; 0.7553 0.7498 0.4991; 0.5008 0.7558 0.2604; 0.7400 0.5020 0.7401", "Ta": "0.5008 0.2514 0.2616", "Er": "0.4991 0.5040 0.9954", "O": "0.0011 0.0003 0.2059; 0.2464 0.2471 0.7053; 0.0018 0.2460 0.4588; 0.2491 0.0004 0.9553; 0.2498 0.9989 0.5435; 0.9998 0.2491 0.0453; 0.2465 0.2510 0.2970; 0.0000 0.9982 0.7936; 0.9995 0.4999 0.2034; 0.2491 0.7525 0.7044; 0.0015 0.7527 0.4562; 0.2315 0.4980 0.9407; 0.2459 0.4999 0.5372; 0.0000 0.7507 0.0441; 0.2488 0.7496 0.2954; 0.9984 0.5025 0.7734; 0.4999 0.9997 0.2274; 0.7533 0.2467 0.7047; 0.5012 0.2470 0.4665; 0.7516 0.0003 0.9550; 0.7534 0.9990 0.5430; 0.5010 0.2340 0.0569; 0.7553 0.2498 0.2972; 0.5000 0.9991 0.7959; 0.5010 0.5021 0.2267; 0.7505 0.7528 0.7036; 0.5012 0.7525 0.4620; 0.7665 0.4984 0.9390; 0.7546 0.4998 0.5365; 0.5008 0.7697 0.0587; 0.7529 0.7508 0.2954; 0.5001 0.5006 0.7680"}}, "notes_on_the_results": {"doubts": ["In r²SCAN+rVV10, PBEsol and the LDA the cell is polar, so its permittivity may be a frozen ferroelectric's, and far from that at room temperature."]}, "run_times": ["a search with the learned potential PET-MAD (48 atoms): 157 s on 16 vCPUs (Intel Xeon).", "a search with the learned potential PET-MAD (48 atoms): 460 s on 32 vCPUs (AMD EPYC).", "PBEsol relaxation in VASP, 6 runs (48 atoms): 230 to 512 s each on 32 vCPUs (AMD EPYC, Intel Xeon).", "PBEsol forces on displaced atoms in VASP, 11 runs (48 atoms): 1,687 to 3,185 s each on 32 vCPUs (AMD EPYC, Intel Xeon).", "r²SCAN+rVV10 relaxation in VASP (48 atoms): 1,529 s on 32 vCPUs (AMD EPYC).", "PBEsol permittivity and Born charges by perturbation theory in VASP, 2 runs (48 atoms): 1,807 to 2,427 s each on 32 vCPUs (AMD EPYC).", "r²SCAN+rVV10 forces on displaced atoms in VASP, 6 runs (48 atoms): 735 to 2,106 s each on 32 vCPUs (AMD EPYC, Intel Xeon).", "r²SCAN+rVV10 relaxation under constant forces in VASP, 2 runs (48 atoms): 1,159 to 1,237 s each on 32 vCPUs (AMD EPYC, Intel Xeon).", "r²SCAN+rVV10 levels on a fine mesh in VASP (48 atoms): 1,325 s on 32 vCPUs (AMD EPYC).", "PBEsol relaxation under constant forces in VASP, 2 runs (48 atoms): 380 to 441 s each on 32 vCPUs (AMD EPYC, Intel Xeon).", "PBEsol levels on a fine mesh in VASP, 2 runs (48 atoms): 728 to 795 s each on 32 vCPUs (AMD EPYC, Intel Xeon).", "LDA relaxation in VASP (48 atoms): 496 s on 32 vCPUs (AMD EPYC).", "LDA forces on displaced atoms in VASP, 5 runs (48 atoms): 203 to 1,579 s each on 32 vCPUs (AMD EPYC, Intel Xeon).", "LDA permittivity and Born charges by perturbation theory in VASP (48 atoms): 2,177 s on 32 vCPUs (AMD EPYC).", "LDA relaxation under constant forces in VASP, 2 runs (48 atoms): 277 to 545 s each on 32 vCPUs (AMD EPYC, Intel Xeon).", "LDA levels on a fine mesh in VASP (48 atoms): 823 s on 32 vCPUs (AMD EPYC).", "HSE06 single point in VASP (48 atoms): 3,501 s on 32 vCPUs (Intel Xeon).", "dielectric-dependent hybrid single point in VASP (48 atoms): 2,769 s on 32 vCPUs (AMD EPYC)."]}